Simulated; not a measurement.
{"series": "Core levels of the products of the adsorption of the halogens on hydroxylated monoclinic ZrO₂(-111), with 4.5 bridging OH per nm²", "what_changes": "the halogen", "about": "These values are gathered from the members' own records, and the series may have further members that aren't given here. A pair of members is compared in the methods that have both. The methods disagree on it if two put it in opposite orders, each by more than any stated margin, and it's otherwise too close to tell if one is within that margin. Signs are counted likewise. A percentage is null where the mean size is within the margin. Agreement between methods doesn't show that they're right.", "quantities": [{"quantity": "shift of the named atom's line from the free molecule's, in eV", "methods_and_checks": ["Plane-wave PAW DFT in VASP 6.6.1, as the difference of total energies with and without a core hole, corrected on a surface for the hole's periodic images. Each functional takes the same structure, which r²SCAN+rVV10 in our DFT code relaxed, mostly from a learned potential's proposal. Each element's binding energies are tied to one measured line, so the functionals' agreement on their size shows little, and it's their changes between members that test them. The runs have a frozen core, and on our test molecules r²SCAN's 2p shifts of Al, Si, P and S were on average 6 to 7% larger than all-electron PySCF's, by up to 0.6 eV, and some metals' were off by as large a share or more. A small shift whose initial- and final-state parts nearly cancel can be off by a larger one. A member with unlike atoms of an element gives the sort that its note names. Unless the quantity names an element, that atom can be of another element from one member to the next, as the one that binds comes first. Outside metals each face has its own zero, its vacuum level, so a change of binding energy between faces includes that of their potentials, and spectra wouldn't show it as it stands. Members can differ in their site and coverage, and their own records have the known errors."], "members": [{"member": "F2", "note": "1s of F, bonded to Zr of the surface; counted from free F2's F bonded to F; its sort is unchecked against measurements", "r²SCAN": -8.26, "HSE06": -8.33, "PBEsol": -8.3}, {"member": "Cl2", "note": "2p3/2 of Cl, bonded to Zr of the surface; counted from free Cl2's Cl bonded to Cl; its sort is unchecked against measurements", "r²SCAN": -5.32, "HSE06": -5.31, "PBEsol": -5.22}], "agreement": {"margin": 0.1, "all methods": {"on_each_member's_sign": {"agree": 2, "disagree": 0}, "on_each_pair's_order": {"agree": 1, "disagree": 0}}, "HSE06 against r²SCAN": {"on_each_member's_sign": {"agree": 2, "disagree": 0}, "on_each_pair's_order": {"agree": 1, "disagree": 0}, "mean_difference": -0.03, "mean_absolute_difference_as_percent_of_the_mean_size": 0.6, "mean_absolute_difference_in_changes_between_members_as_percent_of_their_mean_size": 2.7}, "PBEsol against r²SCAN": {"on_each_member's_sign": {"agree": 2, "disagree": 0}, "on_each_pair's_order": {"agree": 1, "disagree": 0}, "mean_difference": 0.03, "mean_absolute_difference_as_percent_of_the_mean_size": 1.0, "mean_absolute_difference_in_changes_between_members_as_percent_of_their_mean_size": 4.8}}}, {"quantity": "shift from the substrate's own line, of a surface atom that the species has changed, in eV", "methods_and_checks": ["Plane-wave PAW DFT in VASP 6.6.1, as the difference of total energies with and without a core hole, corrected on a surface for the hole's periodic images. Each functional takes the same structure, which r²SCAN+rVV10 in our DFT code relaxed, mostly from a learned potential's proposal. Each element's binding energies are tied to one measured line, so the functionals' agreement on their size shows little, and it's their changes between members that test them. The runs have a frozen core, and on our test molecules r²SCAN's 2p shifts of Al, Si, P and S were on average 6 to 7% larger than all-electron PySCF's, by up to 0.6 eV, and some metals' were off by as large a share or more. A small shift whose initial- and final-state parts nearly cancel can be off by a larger one. A member with unlike atoms of an element gives the sort that its note names. Unless the quantity names an element, that atom can be of another element from one member to the next, as the one that binds comes first. Outside metals each face has its own zero, its vacuum level, so a change of binding energy between faces includes that of their potentials, and spectra wouldn't show it as it stands. Members can differ in their site and coverage, and their own records have the known errors."], "members": [{"member": "F2", "note": "3d5/2 of surface Zr bonded to 6 O, and to F of the species; its sort is unchecked against measurements", "r²SCAN": 0.2, "HSE06": 0.21, "PBEsol": 0.2}, {"member": "Cl2", "note": "3d5/2 of surface Zr bonded to 6 O, and to Cl of the species; the mean of 1 at -0.30 and 1 at 0.05 in r²SCAN; its sort is unchecked against measurements", "r²SCAN": -0.12, "HSE06": -0.12, "PBEsol": -0.11}], "agreement": {"margin": 0.1, "all methods": {"on_each_member's_sign": {"agree": 2, "disagree": 0}, "on_each_pair's_order": {"agree": 1, "disagree": 0}}, "HSE06 against r²SCAN": {"on_each_member's_sign": {"agree": 2, "disagree": 0}, "on_each_pair's_order": {"agree": 1, "disagree": 0}, "mean_difference": 0.005, "mean_absolute_difference_as_percent_of_the_mean_size": 3.1, "mean_absolute_difference_in_changes_between_members_as_percent_of_their_mean_size": 3.1}, "PBEsol against r²SCAN": {"on_each_member's_sign": {"agree": 2, "disagree": 0}, "on_each_pair's_order": {"agree": 1, "disagree": 0}, "mean_difference": 0.005, "mean_absolute_difference_as_percent_of_the_mean_size": 3.1, "mean_absolute_difference_in_changes_between_members_as_percent_of_their_mean_size": 3.1}}}]}